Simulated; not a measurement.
{"formula": "Mn2FeNbO6", "space_group": "R3", "property": "spontaneous polarisation and its reversal", "method": {"name": "r²SCAN+U (U = 1.7 eV on Mn and 2.5 eV on Fe), by the Berry phase along a path from a relaxed non-polar structure, at 0 K", "program": "The DFT code, with our own scripts for that structure, the path, the branch and the barrier", "known_error": "In our tests on 22 ferroelectric phases, the polarisation at 0 K was typically 28% from the one measured at finite temperature and usually too high, by half or more in all five with barriers under 5 meV per atom. At worst it was 6.6 times the measured one in SrBi₂Ta₂O₉ and 3.5 times in Sn₂P₂S₆, or 1.9 and 2.3 times other published values, which we took up only after seeing those misses. No measurement tests the barrier or the field."}, "notes": ["The polarisation is the change from the reference, a non-polar structure halfway to the reversed crystal, on the one branch that the Berry phase follows over 6 points of a path from there to the crystal, which are interpolated and not relaxed. It is the charge that this route carries, and one that moves other atoms, or turns whole molecules, can give another size or the opposite sign.", "The reference was relaxed with its symmetry held, and is given with its own axes, origin and order of sites.", "The shifts of the crystal's sites run from the reference to the crystal, and are measured from the mean of the O atoms.", "The reference is the top of the path. Another route could be easier.", "The ideal field comes from the path's steepest slope of the energy against the polarisation, with the whole crystal turning over at once. Real crystals switch at far lower fields, by moving the walls between domains, if they don't break down first.", "Of five far references that were found, DFT was given only the two that a learned potential, PET-OMat, chose after relaxing each itself. No value here is the potential's.", "The remaining notes are on the crystal's structure and ground state.", "A non-collinear magnetic order, of which none was calculated, may be lower.", "In our tests on oxides, the gap in r²SCAN with a U missed measured ones by 0.5 eV on average, and was about as often too wide as too narrow.", "r²SCAN+U can choose the wrong magnetic order, or give one to a crystal that really has none."], "caution": "Some of these results are doubtful; see the notes after them.", "values": {"spontaneous_polarisation_μC_per_cm2": 83.1, "switching_barrier_upper_bound_meV_per_atom": 30.0, "polar_well_depth_upper_bound_meV_per_atom": 30.0, "ideal_switching_field_upper_bound_MV_per_cm": 13.5, "its_components_along_the_axes_μC_per_cm2": {"c": 83.1}, "quanta_between_branches_μC_per_cm2": {"c": 200}, "shifts_along_the_polarisation_Å": {"Mn1": 0.38, "Mn2": 0.99, "Fe": 0.3, "Nb": 0.25, "O1": -0.05, "O2": 0.05}, "reference_band_gap_eV": 1.86, "reference_energy_above_the_crystal_meV_per_atom": 30.0, "reference_structure": {"space_group": "R-3", "cell": {"a": 5.304, "c": 13.75}, "sites": [["Mn", "6c", 0, 0, 0.2748], ["Fe", "3a", 0, 0, 0], ["Nb", "3b", 0, 0, 0.5], ["O", "18f", 0.0118, 0.3891, 0.2529]]}}, "structure": {"cell": {"a": 5.263, "c": 13.979}, "sites": [["Mn", "3a", 0, 0, 0], ["Mn", "3a", 0, 0, 0.4939], ["Fe", "3a", 0, 0, 0.719], ["Nb", "3a", 0, 0, 0.2156], ["O", "9b", 0.0491, 0.3416, 0.2804], ["O", "9b", 0.0529, 0.7011, 0.7816]], "relaxed_in": "r²SCAN+U (U = 1.7 eV on Mn and 2.5 eV on Fe)", "starting_structure": "a calculated one from the Materials Project"}, "ground_state": {"method": "r²SCAN+U", "program": "dft", "energy_above_hull_meV_per_atom": 36, "magnetic_order": "antiferromagnetic"}, "notes_on_the_results": {"notes": ["The path has a gap at every point that was calculated.", "Another reference, in space group R32, lies 279 meV per atom above the crystal. Its unrelaxed path's barrier is 279 meV per atom. By that route the polarisation would be 117 μC/cm² along −c, since other atoms end in other places, and so more or less charge is carried across the crystal.", "The search went on to far references, which take a large shear, or a shift of over 1.2 Å for some atom or 0.56 Å as a root mean square. Their paths' values are printed only for comparison, since a real crystal may well not switch by so long a route.", "A far one, in space group R32, lies 279 meV per atom above the crystal. Its unrelaxed path's barrier is 279 meV per atom, and it carries 283 μC/cm².", "A far one, in space group R-3m, lies 326 meV per atom above the crystal. Its unrelaxed path's barrier is 326 meV per atom, and it carries 83.1 μC/cm²."]}, "run_times": {"this_property": ["r²SCAN+U relaxation, 6 runs (20 atoms, spin-polarised): from 15 s (49 k-points, 7 steps) to 19 s (108 k-points, 2 steps) on 16 vCPUs (AMD EPYC), summing to 1.7 min.", "r²SCAN+U single point, 4 runs (20 atoms, 196 k-points, spin-polarised): 14 to 25 s each on 16 vCPUs (AMD EPYC), summing to 75 s.", "r²SCAN+U single point with band energies, 8 runs (20 atoms, 196 k-points, spin-polarised): from 12 s (bands at 3 k-points) to 32 s (bands at 69 k-points) on 16 vCPUs (AMD EPYC), summing to 3.0 min.", "r²SCAN+U single point with Berry-phase polarisation, 32 runs (20 atoms, 5×5×5 k-mesh, spin-polarised): 44 to 82 s each on 16 vCPUs, summing to 30 min.", "The learned potential PET-OMat, screening of polarisation-switching paths (20 atoms, 5 paths): 25 s on 4 vCPUs (AMD EPYC).", "Together these used 9.5 vCPU-hours."]}}